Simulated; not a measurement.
{"formula": "BaCuScTeSe2", "space_group": "Cmcm", "property": "infrared spectrum", "method": {"name": "r²SCAN+rVV10, from the harmonic vibrations at Γ and the Born charges, with the response to a field in r²SCAN", "program": "dft", "known_error": "In our tests of r²SCAN on 200 measured infrared and Raman lines of 41 crystals, half of the frequencies were within 1.6% and nine in ten within 7%, soft ones worst, but no intensity was compared with a measurement."}, "notes": ["By symmetry, the optical modes are 5Ag + 4B1g + B2g + 5B3g, seen in Raman spectra alone; 6B1u + 6B2u + 4B3u, seen in infrared spectra alone; and 2Au, seen in neither.", "Only a few kinds of bond are examined in naming a mode's motion, so it may also stretch others.", "The lines are at their harmonic, transverse frequencies. Stability away from Γ wasn't calculated. Intensities are areas, averaged over directions and for a mole of the formula as it's written. A relative one has the largest as 100, and is null where symmetry forbids the line. Brackets give the direction of the field that is absorbed. Only the main shares of the kinetic energy are given.", "The values leave out spin–orbit coupling.", "The remaining notes are on the crystal's structure and ground state.", "r²SCAN+rVV10 puts Cu's and Ag's filled d levels too high, so such a compound's gap is typically 0.6 to 1.1 eV too narrow, and can close."], "structure": {"cell": {"a": 4.112, "b": 14.274, "c": 10.663}, "sites": [["Ba", "4c", 0, 0.2315, 0.25], ["Cu", "4c", 0, 0.5319, 0.25], ["Sc", "4a", 0, 0, 0], ["Te", "4c", 0, 0.9221, 0.25], ["Se", "8f", 0, 0.3766, 0.5576]], "relaxed_in": "r²SCAN+rVV10", "starting_structure": "a calculated one from the Open Quantum Materials Database"}, "values": {"infrared_active_lines": 16, "strongest_line_cm-1": 139, "its_intensity_km_per_mol": 761, "total_intensity_km_per_mol": 1993, "highest_polar_longitudinal_frequency_cm-1": 255, "lines": [{"frequency_cm-1": 31, "symmetry": "B1u (∥ c)", "relative_intensity": 2, "raman_active": false, "kinetic_energy": "Ba 41%, Se 28%, Te 17%"}, {"frequency_cm-1": 47, "symmetry": "B1g", "relative_intensity": null, "raman_active": true, "kinetic_energy": "Te 39%, Cu 29%, Ba 28%"}, {"frequency_cm-1": 54, "symmetry": "Ag", "relative_intensity": null, "raman_active": true, "kinetic_energy": "Ba 35%, Te 31%, Cu 22%"}, {"frequency_cm-1": 60, "symmetry": "B3g", "relative_intensity": null, "raman_active": true, "kinetic_energy": "Ba 62%, Se 26%"}, {"frequency_cm-1": 61, "symmetry": "B3u (∥ a)", "relative_intensity": 3, "raman_active": false, "kinetic_energy": "Cu 33%, Se 23%, Sc 22%"}, {"frequency_cm-1": 66, "symmetry": "Au", "relative_intensity": null, "raman_active": false, "kinetic_energy": "Se 59%, Sc 41%"}, {"frequency_cm-1": 77, "symmetry": "B1u (∥ c)", "relative_intensity": 3, "raman_active": false, "kinetic_energy": "Cu 36%, Te 33%, Se 20%"}, {"frequency_cm-1": 80, "symmetry": "B3g", "relative_intensity": null, "raman_active": true, "kinetic_energy": "Cu 45%, Ba 29%, Se 26%"}, {"frequency_cm-1": 83, "symmetry": "B1g", "relative_intensity": null, "raman_active": true, "kinetic_energy": "Ba 54%, Cu 20%"}, {"frequency_cm-1": 95, "symmetry": "B3u (∥ a)", "relative_intensity": 0, "raman_active": false, "kinetic_energy": "Ba 69%, Sc 16%"}, {"frequency_cm-1": 97, "symmetry": "B2u (∥ b)", "relative_intensity": 11, "raman_active": false, "kinetic_energy": "Ba 42%, Se 22%, Cu 21%"}, {"frequency_cm-1": 99, "symmetry": "Ag", "relative_intensity": null, "raman_active": true, "kinetic_energy": "Ba 59%, Se 18%, Cu 17%"}, {"frequency_cm-1": 104, "symmetry": "B1u (∥ c)", "relative_intensity": 9, "raman_active": false, "kinetic_energy": "Se 59%, Ba 32%"}, {"frequency_cm-1": 110, "symmetry": "B2u (∥ b)", "relative_intensity": 13, "raman_active": false, "kinetic_energy": "Se 55%, Ba 26%"}, {"frequency_cm-1": 120, "symmetry": "B2g", "relative_intensity": null, "raman_active": true, "kinetic_energy": "Se 100%"}, {"frequency_cm-1": 125, "symmetry": "B3g", "relative_intensity": null, "raman_active": true, "kinetic_energy": "Te 82%, Se 16%"}, {"frequency_cm-1": 126, "symmetry": "B1g", "relative_intensity": null, "raman_active": true, "kinetic_energy": "Se 82%, Ba 18%"}, {"frequency_cm-1": 137, "symmetry": "Au", "relative_intensity": null, "raman_active": false, "kinetic_energy": "Sc 59%, Se 41%"}, {"frequency_cm-1": 139, "symmetry": "B3u (∥ a)", "relative_intensity": 100, "raman_active": false, "kinetic_energy": "Sc 53%, Se 42%"}, {"frequency_cm-1": 149, "symmetry": "B2u (∥ b)", "relative_intensity": 1, "raman_active": false, "kinetic_energy": "Te 55%, Cu 26%", "motion": "stretches Cu–Te"}, {"frequency_cm-1": 155, "symmetry": "Ag", "relative_intensity": null, "raman_active": true, "kinetic_energy": "Te 54%, Cu 24%, Se 18%"}, {"frequency_cm-1": 161, "symmetry": "B1g", "relative_intensity": null, "raman_active": true, "kinetic_energy": "Cu 51%, Te 48%", "motion": "stretches Cu–Te"}, {"frequency_cm-1": 161, "symmetry": "B3g", "relative_intensity": null, "raman_active": true, "kinetic_energy": "Se 76%, Te 17%"}, {"frequency_cm-1": 163, "symmetry": "B3u (∥ a)", "relative_intensity": 4, "raman_active": false, "kinetic_energy": "Cu 50%, Te 48%", "motion": "stretches Cu–Te"}, {"frequency_cm-1": 164, "symmetry": "Ag", "relative_intensity": null, "raman_active": true, "kinetic_energy": "Se 91%"}, {"frequency_cm-1": 170, "symmetry": "B2u (∥ b)", "relative_intensity": 0, "raman_active": false, "kinetic_energy": "Se 56%, Cu 28%", "motion": "stretches Cu–Se"}, {"frequency_cm-1": 176, "symmetry": "Ag", "relative_intensity": null, "raman_active": true, "kinetic_energy": "Se 61%, Cu 38%", "motion": "stretches Cu–Se"}, {"frequency_cm-1": 180, "symmetry": "B1u (∥ c)", "relative_intensity": 26, "raman_active": false, "kinetic_energy": "Se 45%, Cu 40%", "motion": "stretches Cu–Se"}, {"frequency_cm-1": 186, "symmetry": "B3g", "relative_intensity": null, "raman_active": true, "kinetic_energy": "Se 56%, Cu 43%", "motion": "stretches Cu–Se"}, {"frequency_cm-1": 196, "symmetry": "B1u (∥ c)", "relative_intensity": 72, "raman_active": false, "kinetic_energy": "Sc 71%, Te 25%"}, {"frequency_cm-1": 216, "symmetry": "B1u (∥ c)", "relative_intensity": 0, "raman_active": false, "kinetic_energy": "Sc 77%, Se 17%"}, {"frequency_cm-1": 231, "symmetry": "B2u (∥ b)", "relative_intensity": 19, "raman_active": false, "kinetic_energy": "Sc 79%, Se 15%"}, {"frequency_cm-1": 247, "symmetry": "B2u (∥ b)", "relative_intensity": 0, "raman_active": false, "kinetic_energy": "Sc 85%"}]}, "ground_state": {"method": "r²SCAN+rVV10", "program": "dft", "energy_above_hull_meV_per_atom": 40, "magnetic_order": "none"}, "notes_on_the_results": {"notes": ["The Born charges, as means over directions and each element's atoms, are 3.01 for Ba, 0.31 for Cu, 3.98 for Sc, −2.24 for Te and −2.53 for Se. A line's dipole needn't follow from the mean Born charges, since their principal values run from 2.42 to 3.89 for Ba, from 1.97 to 5.17 for Sc, from −3.36 to −1.54 for Te and from −3.14 to −1.87 for Se."]}, "run_times": {"this_property": ["r²SCAN+rVV10 finite-difference Γ-point phonons with their ground state (12 atoms, 144 k-points): 1.8 min on 16 vCPUs (AMD EPYC).", "r²SCAN DFPT permittivity and Born charges with their ground state (12 atoms, 144 k-points, further k-points of its own for the field's response): 88 s on 16 vCPUs (AMD EPYC).", "Together these used 52 vCPU-minutes."]}}